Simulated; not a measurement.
{"material": "amorphous SiO₂/largely crystalline HfO₂ with an oxide layer of 75% Sc and 25% Ba", "family": "dipole layers between amorphous silica and largely crystalline hafnia", "design": {"dopant": "Ba", "codopant": "Sc", "share": 75}, "added_cations_1e14_per_cm2": {"Ba": 1.81, "Sc": 5.44}, "method": "Learned potentials made this structure. NEP89 quenched the two films, and PET-MAD relaxed them, and then, with every mass set to 25 u, melted the middle of the stack at 5000 K, held it at 3200 K for 4.5 ps, cooled it to 1400 K in 9 ps and then to 100 K, and relaxed it. r²SCAN at 500 eV (PAW, Γ point, dipole correction) then relaxed it for up to 12 steps, towards 0.12 eV/Å. Atoms tagged 0 stayed where the potentials put them, and those tagged 2 moved as one body. The undoped stacks' and crystalline oxides' values were calculated beforehand in the DFT code, with the same PAW files. A threshold shift is the vacuum step of a blank, which is the same stack with a layer of HfO₂, less this stack's.", "check_against_measurements": "This method missed its check: for six elements, differences between mean shifts were 0.32 V off, where 0.25 was allowed and predicting no change gives 0.44. That supports a large change's direction, and not its size. The other quantities are unchecked. No measured shift was compared for Ba. Measured with Sc alone, in other stacks: −0.05 V for a whole film of its oxide, with fixed charge taken out (Adachi et al., ECS Transactions 11(4), 157, 2007).", "limits": "There is no silicon channel, gate metal or fixed charge, and the layer was put at the interface by hand. The potentials have no explicit long-range electrostatics. PET-MAD's energies favour large dipoles more than r²SCAN's do, so it probably exaggerates differences between layers. The slab's free faces can set its gap. The melt's height is fixed by an assumed volume for each oxide, which the added thickness mostly repeats.", "note": "This is one small glass. Its step scatters from glass to glass by 0.6 to 1.2 V, depending on the layer, so only the mean of many is a prediction. A state's shares are as the DFT code divides it among the atoms, and another division would give other shares.", "zero_of_the_shifts": "The blank only adds HfO₂ to HfO₂, which should shift nothing, yet its vacuum step lies 0.26 ± 0.05 V from that of the stack with no layer, for an unknown cause. So the zero of these shifts is unsure by about that much, and those from the blank were mostly more negative than the measured ones.", "threshold_shift_of_all_cells_V": {"mean": -0.555, "standard_error": 0.081, "cells": 128, "mean_from_the_stack_with_no_layer": -0.291}, "r2SCAN": {"vacuum_step_hafnia_less_silica_eV": -1.934, "slab_gap_eV": 3.574, "highest_filled_state_shares": {"Si": 0.04, "O": 0.94, "Hf": 0.0, "Sc": 0.01, "Ba": 0.01}, "lowest_empty_state_shares": {"Si": 0.0, "O": 0.39, "Hf": 0.61, "Sc": 0.0, "Ba": 0.0}, "threshold_shift_V": 0.973, "largest_force_left_eV_per_angstrom": 0.09, "dopants": {"Ba": {"effective_coordination_number": 4.11, "oxygen_bond_angstrom": 2.664, "share_of_its_oxygens_on_Si": 0.78, "share_of_its_oxygens_on_Hf": 0.22}, "Sc": {"effective_coordination_number": 4.37, "oxygen_bond_angstrom": 2.034, "share_of_its_oxygens_on_Si": 0.43, "share_of_its_oxygens_on_Hf": 0.48}}, "Si_O_Si_bridges": 42, "oxygens_on_one_Si": 12, "O_O_bonds": 0}, "structure_from_the_learned_potentials": {"cell_angstrom": [10.5, 10.5, 29.0], "elements": "Si O Si O O Si Si O Si O O O O Si O Si O O O O Si O Si O O Si Si Si O O O O Si O O Si O O O Si O O O Si O Si O O O O O O O Si Si O O O O O O O Si Si Si O Si O O Si O O Hf Hf Hf Hf Hf O O O Hf Hf O Hf Hf O O O O O O Hf O O O O O O Hf Hf O Hf O O O O O O Hf O O O Hf O Hf O Hf Hf O O O O O Hf O Hf O O O O O Hf Hf O Hf Hf O O O O O O O O O O Sc Sc Sc O O Ba Sc O Sc O Ba O O Sc O O O", "tags": "1111001010010000000001011110000101010010101000101011001100011111111100112221222221112211211212121111121211121212221211212212121212211221211121221111111111111111111", "positions_angstrom": [[7.198, 4.795, 9.099], [3.83, 0.483, 12.027], [9.245, 0.724, 11.252], [0.644, 1.359, 16.385], [0.617, 8.298, 5.755], [5.634, 7.336, 8.435], [6.09, 4.898, 11.669], [6.863, 6.361, 8.885], [5.124, 10.379, 12.848], [8.092, 10.269, 7.831], [0.619, 5.64, 5.89], [4.963, 7.885, 9.793], [3.835, 1.949, 5.264], [0.667, 4.243, 6.721], [4.625, 6.351, 7.609], [8.202, 0.136, 6.237], [4.425, 3.103, 7.506], [7.179, 9.641, 5.425], [0.771, 4.534, 8.319], [8.822, 2.155, 8.465], [4.677, 1.736, 8.344], [5.979, 4.36, 10.127], [8.435, 2.931, 7.098], [3.868, 7.199, 12.143], [10.125, 4.541, 12.106], [3.878, 5.949, 13.215], [3.052, 1.221, 10.769], [1.352, 7.004, 6.351], [7.817, 1.752, 6.114], [5.42, 7.312, 5.263], [9.778, 3.491, 6.398], [2.425, 0.071, 9.812], [3.579, 0.453, 5.908], [9.019, 2.094, 15.048], [2.006, 3.444, 6.288], [5.196, 7.701, 11.378], [9.753, 10.49, 5.756], [1.272, 7.04, 7.984], [6.353, 6.551, 11.693], [5.799, 8.831, 5.829], [5.758, 9.088, 11.989], [2.869, 7.014, 5.802], [9.063, 2.298, 11.591], [7.788, 0.97, 8.88], [6.238, 1.427, 8.668], [0.658, 9.84, 6.252], [8.498, 4.428, 9.996], [2.009, 0.063, 5.698], [9.868, 6.668, 9.693], [0.725, 9.852, 7.862], [7.897, 0.387, 10.376], [9.5, 10.397, 12.581], [3.978, 0.544, 7.486], [3.627, 3.347, 6.11], [0.275, 7.256, 10.98], [10.406, 0.511, 10.124], [5.976, 8.555, 7.422], [4.214, 4.76, 5.511], [7.401, 4.099, 7.621], [2.363, 5.453, 13.455], [0.916, 8.618, 10.352], [4.083, 1.989, 9.81], [8.816, 3.882, 11.509], [0.715, 5.974, 9.07], [10.013, 2.557, 16.226], [1.978, 2.243, 11.349], [0.962, 9.975, 9.484], [10.166, 7.43, 12.401], [4.566, 9.791, 5.347], [4.319, 6.324, 6.007], [0.07, 4.064, 16.05], [1.466, 6.014, 10.558], [6.827, 4.475, 22.205], [9.414, 2.722, 23.304], [4.164, 9.724, 23.296], [2.59, 4.502, 18.456], [9.416, 9.721, 23.301], [8.267, 0.975, 23.729], [5.418, 6.222, 21.72], [2.696, 6.224, 21.916], [1.58, 4.475, 22.208], [5.194, 6.198, 19.604], [3.204, 4.015, 16.519], [10.411, 2.652, 19.634], [9.413, 6.22, 23.303], [5.458, 4.477, 23.68], [6.258, 9.726, 18.073], [1.288, 4.541, 20.116], [0.207, 7.976, 23.67], [3.866, 6.186, 18.02], [3.593, 0.924, 16.33], [1.58, 7.975, 22.2], [6.546, 0.978, 16.232], [8.266, 4.475, 23.732], [3.771, 2.37, 18.53], [0.207, 4.47, 23.677], [9.287, 4.418, 19.72], [1.187, 9.583, 17.942], [2.618, 8.044, 18.379], [2.196, 1.002, 17.838], [6.301, 0.995, 19.941], [6.829, 7.969, 22.201], [6.352, 0.867, 13.109], [2.693, 2.726, 21.92], [8.795, 9.739, 17.855], [4.053, 4.516, 19.909], [6.422, 6.011, 17.951], [0.169, 2.717, 21.722], [5.274, 2.861, 19.679], [7.948, 6.22, 21.91], [6.58, 7.9, 19.913], [5.414, 2.732, 21.72], [6.83, 0.974, 22.202], [2.693, 9.725, 21.908], [10.344, 9.738, 19.475], [5.456, 0.976, 23.668], [7.574, 0.869, 18.082], [5.133, 9.589, 19.689], [8.267, 7.967, 23.729], [6.636, 4.51, 20.047], [7.942, 2.726, 21.915], [3.017, 7.978, 23.727], [1.217, 0.944, 19.972], [4.164, 2.726, 23.306], [1.283, 8.003, 20.064], [1.578, 0.974, 22.202], [9.017, 2.689, 17.641], [3.017, 0.973, 23.727], [1.382, 6.265, 18.122], [0.166, 9.726, 21.716], [5.458, 7.975, 23.673], [7.735, 7.96, 18.086], [7.882, 4.511, 18.323], [3.016, 4.478, 23.737], [4.165, 6.225, 23.306], [10.43, 6.281, 19.542], [5.416, 9.72, 21.713], [8.939, 6.225, 17.943], [6.435, 2.93, 18.025], [4.021, 7.873, 19.878], [0.172, 6.22, 21.723], [1.296, 2.868, 18.242], [0.207, 0.969, 23.676], [7.94, 9.722, 21.919], [4.676, 4.709, 12.428], [6.77, 7.994, 16.228], [4.792, 2.632, 16.495], [1.784, 4.365, 15.156], [5.124, 6.8, 16.365], [1.576, 2.998, 13.863], [9.282, 8.003, 19.658], [1.303, 0.571, 13.869], [7.116, 2.088, 14.488], [3.485, 10.138, 18.839], [5.052, 9.935, 16.135], [4.599, 9.769, 14.237], [8.135, 8.395, 13.377], [9.136, 1.022, 19.603], [7.403, 4.197, 12.358], [1.501, 4.009, 12.146], [5.869, 3.394, 15.131], [4.626, 6.324, 14.566], [3.908, 8.385, 16.785]]}, "structure_after_r2SCAN": {"cell_angstrom": [10.5, 10.5, 29.0], "elements": "Si O Si O O Si Si O Si O O O O Si O Si O O O O Si O Si O O Si Si Si O O O O Si O O Si O O O Si O O O Si O Si O O O O O O O Si Si O O O O O O O Si Si Si O Si O O Si O O Hf Hf Hf Hf Hf O O O Hf Hf O Hf Hf O O O O O O Hf O O O O O O Hf Hf O Hf O O O O O O Hf O O O Hf O Hf O Hf Hf O O O O O Hf O Hf O O O O O Hf Hf O Hf Hf O O O O O O O O O O Sc Sc Sc O O Ba Sc O Sc O Ba O O Sc O O O", "tags": "1111001010010000000001011110000101010010101000101011001100011111111100112221222221112211211212121111121211121212221211212212121212211221211121221111111111111111111", "positions_angstrom": [[7.135, 4.789, 9.093], [3.682, 0.613, 12.003], [9.218, 0.768, 11.261], [0.209, 1.772, 16.28], [0.617, 8.298, 5.755], [5.634, 7.336, 8.435], [5.926, 4.958, 11.63], [6.863, 6.361, 8.885], [4.943, 10.467, 12.809], [8.092, 10.269, 7.831], [0.619, 5.64, 5.89], [4.951, 7.949, 9.755], [3.835, 1.949, 5.264], [0.667, 4.243, 6.721], [4.625, 6.351, 7.609], [8.202, 0.136, 6.237], [4.425, 3.103, 7.506], [7.179, 9.641, 5.425], [0.771, 4.534, 8.319], [8.822, 2.155, 8.465], [4.677, 1.736, 8.344], [5.864, 4.408, 10.091], [8.435, 2.931, 7.098], [3.716, 7.314, 12.023], [9.937, 4.591, 12.184], [3.679, 6.079, 13.102], [2.938, 1.298, 10.709], [1.352, 7.004, 6.351], [7.817, 1.752, 6.114], [5.42, 7.312, 5.263], [9.778, 3.491, 6.398], [2.348, 0.075, 9.83], [3.579, 0.453, 5.908], [8.549, 2.533, 14.963], [2.006, 3.444, 6.288], [5.097, 7.774, 11.343], [9.753, 10.49, 5.756], [1.272, 7.04, 7.984], [6.222, 6.603, 11.692], [5.799, 8.831, 5.829], [5.607, 9.164, 11.999], [2.869, 7.014, 5.802], [8.942, 2.323, 11.614], [7.788, 0.97, 8.88], [6.238, 1.427, 8.668], [0.658, 9.84, 6.252], [8.389, 4.42, 10.044], [2.009, 0.063, 5.698], [9.747, 6.672, 9.534], [0.725, 9.852, 7.862], [7.884, 0.377, 10.381], [9.52, 10.473, 12.6], [3.978, 0.544, 7.486], [3.627, 3.347, 6.11], [0.031, 7.275, 10.887], [10.364, 0.583, 10.111], [5.976, 8.555, 7.422], [4.214, 4.76, 5.511], [7.401, 4.099, 7.621], [2.143, 5.637, 13.291], [0.732, 8.637, 10.332], [4.04, 1.995, 9.786], [8.66, 3.897, 11.564], [0.644, 5.986, 9.029], [9.593, 2.976, 16.09], [1.872, 2.358, 11.24], [0.883, 9.998, 9.482], [9.807, 7.424, 12.254], [4.566, 9.791, 5.347], [4.319, 6.324, 6.007], [-0.3, 4.453, 15.86], [1.272, 6.034, 10.569], [6.31, 4.93, 22.069], [8.898, 3.177, 23.168], [3.648, 10.179, 23.16], [2.106, 4.974, 18.298], [8.9, 10.177, 23.165], [7.751, 1.43, 23.593], [4.901, 6.678, 21.584], [2.18, 6.679, 21.78], [1.064, 4.93, 22.071], [4.708, 6.632, 19.466], [2.79, 4.413, 16.423], [9.947, 3.105, 19.48], [8.897, 6.676, 23.167], [4.942, 4.933, 23.544], [5.814, 10.169, 17.98], [0.799, 5.005, 19.974], [-0.309, 8.432, 23.534], [3.393, 6.636, 17.88], [3.149, 1.281, 16.172], [1.064, 8.43, 22.064], [6.106, 1.402, 16.134], [7.75, 4.93, 23.595], [3.355, 2.704, 18.402], [-0.309, 4.925, 23.541], [8.808, 4.869, 19.598], [0.717, 10.007, 17.8], [2.157, 8.492, 18.241], [1.759, 1.43, 17.701], [5.831, 1.444, 19.816], [6.313, 8.425, 22.065], [6.186, 0.93, 13.094], [2.177, 3.182, 21.784], [8.338, 10.173, 17.712], [3.572, 4.938, 19.731], [5.959, 6.468, 17.824], [-0.347, 3.172, 21.585], [4.814, 3.296, 19.525], [7.432, 6.676, 21.774], [6.09, 8.344, 19.797], [4.898, 3.188, 21.584], [6.314, 1.43, 22.066], [2.177, 10.181, 21.772], [9.874, 10.185, 19.329], [4.94, 1.431, 23.532], [7.126, 1.31, 17.949], [4.654, 10.03, 19.567], [7.751, 8.423, 23.593], [6.159, 4.969, 19.915], [7.426, 3.182, 21.779], [2.501, 8.434, 23.591], [0.734, 1.382, 19.836], [3.648, 3.181, 23.17], [0.793, 8.452, 19.93], [1.062, 1.43, 22.066], [8.615, 3.158, 17.523], [2.5, 1.428, 23.591], [0.903, 6.715, 17.982], [-0.35, 10.181, 21.58], [4.941, 8.43, 23.536], [7.259, 8.409, 17.984], [7.422, 4.96, 18.199], [2.5, 4.933, 23.601], [3.649, 6.68, 23.17], [9.953, 6.732, 19.405], [4.9, 10.176, 21.577], [8.478, 6.677, 17.808], [5.99, 3.398, 17.871], [3.546, 8.308, 19.746], [-0.344, 6.675, 21.587], [0.874, 3.307, 18.13], [-0.309, 1.425, 23.539], [7.424, 10.177, 21.783], [4.479, 4.822, 12.346], [6.278, 8.47, 16.135], [4.365, 2.995, 16.326], [1.431, 4.646, 14.97], [4.662, 7.223, 16.239], [1.426, 3.182, 13.78], [8.794, 8.456, 19.533], [1.357, 0.742, 13.893], [6.72, 2.446, 14.286], [3.002, 10.539, 18.712], [4.71, 10.301, 16.042], [4.285, 9.93, 14.173], [7.991, 8.625, 13.363], [8.67, 1.471, 19.464], [7.184, 4.168, 12.368], [1.337, 4.119, 12.017], [5.345, 3.652, 14.864], [4.362, 6.515, 14.473], [3.438, 8.814, 16.649]]}, "run_times": ["melt and quench of 2 cells with the learned potential PET-MAD, 64 runs (163 atoms): 2,089 to 5,390 s each on 4 vCPUs (AMD EPYC, Intel Xeon).", "r²SCAN relaxation, 128 runs (163 atoms): 116 to 1,160 s each on 16 vCPUs (AMD EPYC, Intel Xeon).", "HSE06 single point, 4 runs (163 atoms): 442 to 1,558 s each on 16 vCPUs (AMD EPYC, Intel Xeon)."]}